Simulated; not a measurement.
{"formula": "Ca3La3Sn4", "space_group": "Amm2", "property": "plasma frequency and Fermi velocity", "method": {"name": "r²SCAN", "program": "The DFT code and BoltzTraP2 26.3.1", "known_error": "In our tests on 28 metals, its plasma frequencies missed the measured ones by 13% in the median and were mostly too high, most of all in the magnets Fe and FeSn, at 1.7 and 2.6 times the measured."}, "notes": ["BoltzTraP2 interpolated the bands from 720 irreducible k-points. The sums over the Fermi surface are at 300 K, without spin–orbit coupling. The plasma frequency is Drude's, unscreened. All electrons are taken to have one mean free path λ, which isn't calculated. Correlations that make electrons heavier are left out.", "These are the figures of the magnetic order that is given, and can change much with that order."], "caution": "The crystal's structure or ground state is in some doubt; see the notes after the results.", "values": {"plasma_frequency_eV": 1.28, "rms_fermi_velocity_1e5_m_per_s": 2.45, "resistivity_times_mean_free_path_1e-16_ohm_m2": 78.9, "lowest_plasma_frequency_eV": 1.17, "highest_plasma_frequency_eV": 1.36, "resistivity_times_mean_free_path_along_best_axis_1e-16_ohm_m2": 70.9, "resistivity_times_mean_free_path_along_worst_axis_1e-16_ohm_m2": 96.0, "spin_polarisation_of_current_percent": 13}, "structure": {"cell": {"a": 4.762, "b": 11.691, "c": 11.681}, "sites": [["Ca", "2a", 0, 0, 0], ["Ca", "4e", 0.5, 0.249, 0.0766], ["La", "2a", 0, 0, 0.6566], ["La", "4d", 0, 0.174, 0.3268], ["Sn", "2b", 0.5, 0, 0.203], ["Sn", "2b", 0.5, 0, 0.4514], ["Sn", "4e", 0.5, 0.1247, 0.8266]], "relaxed_in": "r²SCAN", "starting_structure": "a calculated one from the Alexandria database"}, "ground_state": {"method": "r²SCAN", "program": "dft", "energy_above_hull_meV_per_atom": 32, "magnetic_order": "ferromagnetic", "kind_of_order_is_decided_in_this_method": false}, "notes_on_the_results": {"notes": ["The plasma frequency is 1.36 eV along b, 1.32 along c and 1.17 along a, with a root mean square of 1.28.", "The resistivity times λ is 70.9 × 10⁻¹⁶ Ω m² along b, 74.1 along c and 96.0 along a, with a harmonic mean of 78.9.", "The mean plasma frequency is 0.96 eV for the majority spin and 0.85 eV for the minority spin, which add in squares. In these sums the two spins have 0.14 and 0.20 states per eV and atom, with root-mean-square velocities of 2.89 and 2.10 × 10⁵ m/s. With one relaxation time, the current's spin polarisation is 13%, in favour of the majority spin.", "The remaining notes are on the crystal's structure and ground state.", "The magnetic order is undecided, since no order with opposed spins was tried. DFT often gives a metal weak moments that the real one lacks, so this one's may not be real."]}, "run_times": {"this_property": ["r²SCAN single point with band energies, 7 runs (10 atoms, 252 k-points, spin-polarised): from 40 s (bands at 47 k-points) to 1.9 min (bands at 720 k-points) on 16 vCPUs (AMD EPYC), summing to 10 min.", "BoltzTraP2, band interpolation and Boltzmann transport, 4 runs (10 atoms): from 2 s (12 bands, 47 irreducible k-points) to 6 s (13 bands, 720 irreducible k-points) on 4 vCPUs (AMD EPYC), summing to 15 s.", "Together these used 2.7 vCPU-hours."]}}